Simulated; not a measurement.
{"formula": "Ba2GeP2", "space_group": "P2_1/c", "property": "point defect", "of": {"defect": "C on P's site", "site": ["P", "4e", 0.2369, 0.5988, 0.6582]}, "method": {"name": "r²SCAN+rVV10 supercell at one k-point, searched from several starting structures in PBEsol, corrected for its size, and set against HSE06's band edges", "program": "VASP 6.6.1, with our DFT code for the band edges and the permittivity, and pydefect 0.10.1 for the correction", "known_error": "Twenty-four acceptors' levels were 0.26 eV from measured ones on average, and mostly too deep; formation energies were 0.5 eV off for Schottky and Frenkel pairs, nearly all in halides, and a like calculation of neutral oxygen vacancies was 0.8 eV off."}, "notes": ["Charges from +1 to −3 were calculated, in a supercell of 60 atoms whose images lie 9.5 Å apart. There, at one mean-value k-point, away from Γ, VASP relaxed 17 defect structures with PBEsol, and then, with r²SCAN+rVV10, the best at each charge that the defect held. A relaxation stops, often at its first step in the second functional, once it is predicted to gain under 4 meV more in the first or 8 meV in the second, and that gain is counted. One that runs out of steps may have up to 50 meV left. The size correction (after Kumagai and Oba) uses a static permittivity of 14.8 to 19.2 by axis. Of two sites it is on the one that is lowest at a charge of −1, by 0.11 eV in PBEsol. Its other charges were started only there, and on another site its levels may differ."], "caution": "Some of these results are doubtful; see the notes after them.", "values": {"host_band_gap_eV": 0.94, "stable_charges": [1, 0, -1], "transition_levels": [{"charges": "+1/0", "above_valence_band_eV": 0.24, "below_conduction_band_eV": 0.7}, {"charges": "0/-1", "above_valence_band_eV": 0.48, "below_conduction_band_eV": 0.46}], "formation_energy_with_fermi_level_at_valence_band_top_eV": {"+1": 2.73, "0": 2.97, "-1": 3.45}, "formation_energy_with_fermi_level_in_mid_gap_eV": 2.97, "growth_for_these_energies": {"favours_the_defect": "most", "chemical_potentials_from_elements_at_0_K_eV": {"C": 0.0, "P": -1.12}, "in_equilibrium_with": ["elemental C", "solid BaGe₂ from the Materials Project", "solid Ba₅P₄ from the Materials Project"]}, "unpaired_electrons": {"+1": 0, "0": 1, "-1": 0}, "capture_of_a_carrier": {"charge_before": -1, "captures": "hole", "zero_phonon_line_eV": 0.48, "relaxation_energy_eV": 0.16, "mean_phonon_energy_meV": 27, "huang_rhys_factor": 6.2, "classical_barrier_to_nonradiative_capture_eV": 0.16, "emission_peak_if_radiative_eV": 0.32, "emission_width_at_300_K_eV": 0.23}}, "structure": {"cell": {"a": 8.561, "b": 9.536, "c": 7.493, "beta": 105.97}, "sites": [["Ba", "4e", 0.0077, 0.1427, 0.2611], ["Ba", "4e", 0.4805, 0.6628, 0.0993], ["Ge", "4e", 0.357, 0.0296, 0.9737], ["P", "4e", 0.2369, 0.5988, 0.6582], ["P", "4e", 0.2446, 0.096, 0.6726]], "relaxed_in": "r²SCAN+rVV10", "starting_structure": "a calculated one from the Materials Project"}, "ground_state": {"method": "r²SCAN+rVV10", "program": "our DFT code", "energy_above_hull_meV_per_atom": 0, "magnetic_order": "none"}, "notes_on_the_results": {"notes": ["Aligned by the mean electrostatic potential, HSE06's valence-band top lies 0.19 eV below r²SCAN+rVV10's, and its conduction-band bottom 0.10 eV above r²SCAN+rVV10's, whose gap is 0.65 eV with the supercell's settings. Unless it is said below, a deep level stays put while those edges move, so its depth changes by that edge's shift.", "At a charge of −1, it has 1 Ge at 1.89 Å, where P had 1 Ge at 2.29 Å, and lies 0.3 Å off the site. At a charge of 0, with one unpaired electron and 51% of the atoms' spin on one C and one Ge, it has 1 Ge at 1.87 Å, where P had 1 Ge at 2.29 Å, and lies 0.3 Å off the site. At a charge of +1, it has 1 P at 1.88 Å and 2 Ge at 2.07 to 2.14 Å, where P had 1 Ge at 2.29 Å, and lies 2.7 Å off the site, and one Ge atom has moved 0.9 Å off its site.", "At a charge of −1 the defect can capture a hole from the valence-band top, which frees 0.48 eV. The atoms then move, by 2.1 amu^½ Å in mass-weighted distance, and give 0.16 eV to phonons, so the emission peaks at 0.32 eV. Of that relaxation, 0.05 eV is the correction for the cell's size, mostly for the ions' polarisation beyond it. The motion and its forces are only those within the cell. By the forces that set off that motion, the phonons' mean energy is 27 meV, and so the Huang–Rhys factor is 6.2. That makes the band 0.15 eV wide at half its height in the cold, and 0.23 eV at 300 K. The two states' parabolas cross 0.16 eV up, which is the classical barrier to capture without light. Any error in HSE06's gap passes into these energies. Stiff modes rule the phonons' mean energy, so the Huang–Rhys factor is a lower bound. In our tests in GaN, this method's emission peaks were 0.15 to 0.9 eV too low.", "At a charge of +1 it has moved so far that it is really an interstitial beside a vacancy. Only the nearest neighbours are listed, so longer bonds may be left out.", "The remaining notes are on the crystal's structure and ground state.", "At its size, the gap in r²SCAN+rVV10 is typically 20 to 40% too narrow, by our tests, and can be under half the real one."]}, "run_times": {"this_property": ["Our DFT code, r²SCAN single point (20 atoms, 20 k-points): 18 s on 4 vCPUs (AMD EPYC).", "Our DFT code, r²SCAN single point (20 atoms, 72 k-points): 11 s on 16 vCPUs (AMD EPYC).", "Our DFT code, r²SCAN single point with band energies, 5 runs (20 atoms): from 12 s (36 k-points, bands at 4 k-points) to 28 s (40 k-points, bands at 103 k-points) on 16 vCPUs, summing to 95 s.", "Our DFT code, HSE06 single point with band energies (20 atoms, 36 k-points, bands at 2 k-points): 4.2 min on 32 vCPUs (Intel Xeon).", "Our DFT code, r²SCAN DFPT Γ-point phonons, permittivity and Born charges with their ground state (20 atoms, 40 k-points, further k-points of its own for the field's response): 3.3 min on 16 vCPUs (Intel Xeon).", "pydefect, finite-size charge corrections, 44 runs: 2 to 5 s each on 4 vCPUs, summing to 1.9 min.", "Its runs, timed or not, include those on the perfect crystal, and any on an element, but not those behind its hull of competing phases."]}}